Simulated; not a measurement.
{"title": "A matched pair for the selective deposition of W: W(CO)₆, with no inhibitor, on W(110) and on SiO₂", "precursor": "W(CO)₆ [hexacarbonyltungsten]", "co-reactant": "H₂ [hydrogen]", "series": ["Selective deposition: each precursor, with no inhibitor, on two surfaces. The first is bare W(110), and the second is amorphous SiO₂ with 4.1 OH per nm²"], "method": "Plane-wave PAW DFT, on periodic slabs. Learned potentials quenched any glass and proposed the poses and paths, and r²SCAN+rVV10 refined the lowest, so it gives the structures, bond lengths and charges. The other functionals' energies are single points on those structures, with hybrids only where the slab has a gap. A lower pose or path may exist, and only a few sorts of first reaction were searched.", "known_errors": "Such calculations failed our test of whether they predict a measured selectivity. A kinetic rule, which we fixed beforehand, turned their energies into a call of growth on one surface, on the other, or with no selectivity. It was right for 22 of 50 published cases (44%), where always saying “no selectivity” is right for 25. Of the 25 selective cases it got 6 and had 3 backwards, and it called 9 of the other 25 selective. Where all the functionals agreed it was right for 19 of 38. On 24 further cases it got 11, as does that same guess. This tests the slabs, the energies and that rule together, and says nothing of any one energy's accuracy. The simpler comparisons of rates that are given here weren't tested themselves, and neither they nor the methods' agreement should be read as a forecast of whether or where a film grows. Each surface is one small, ideal patch, which is taken to stay as it is. A rate is that of the most reactive site that was found, however scarce, so a face with few such sites can seem as reactive as one with many. Steps, grain boundaries, dirt, later reactions, the precursor's decomposition in the gas and the growth of nuclei are left out, so a ratio of first steps' rates isn't a film's selectivity. This method's transition states missed our check against measurements: r²SCAN+rVV10 put 18 of 19, mostly of small molecules on silicon and metals, lower against the gas than experiments do, and was off by 0.38 eV on average (76% of their mean size, or 3.7 decades in a rate at 250 °C), and rev-vdW-DF2 by 0.30 eV (59%). A second check judged r²SCAN+rVV10's mean errors by pass marks that we fixed beforehand. Its measurements are mostly of small molecules, and its desorptions mostly of weakly bound ones, near 200 K. The 55 free-energy barriers to desorption from metals were 22% off, mostly too high, which passes, but is no better than guessing one value for all (rev-vdW-DF2 was 30% off, mostly too low, and misses). Without Au and Ag r²SCAN+rVV10's error is 32%, which would miss. The 31 on bare oxides and graphite were 18% off, which passes (rev-vdW-DF2 was 29% off, and misses). The 20 prefactors of desorption were 1.5 decades off, mostly too high, which only just passes, but is no better than guessing one value for all. The 16 free-energy barriers to a first reaction on metals were 26% off, mostly too low, which misses (rev-vdW-DF2 was 26% off, mostly too low, and misses). The 14 free-energy barriers to a layer's decomposition on metals were 51% off, mostly too high, which misses, and is no better than guessing one value for all (rev-vdW-DF2 was 50% off, and misses). The worst was four times too high, in a perfect layer that left its fragments no free site, and 3 more layers gave no value. The 10 chances that a precursor reacts at a collision were 4.2 decades off, too high in 8, which misses, and is no better than guessing one value for all (rev-vdW-DF2 was 4.0 decades off, too high in 8, and misses). About half of those references are our estimates from the dose that saturates a face, whereas the calculation is for its best site. The 12 chances that H₂ or CH₄ reacts at a collision with a metal were 1.6 decades off, too high in 12, which passes (rev-vdW-DF2 was 1.0 decades off, too high in 10, and passes). The 43 full layers' densities were 27% off, which misses. On metals the outcome was right for 42 of 43 molecules that react on heating, and 18 of 27 that leave whole, which misses. Another 5 of its slowest cases hadn't ended. No rate was checked for a precursor of Mo, Ru or Hf, on a native oxide, or for any precursor on a layer. The SiO₂ slab isn't in its lowest form. The values here count from the slab as it was prepared, unless they say otherwise.", "definitions": "Energies are electronic ones, in eV, with no zero-point term. A binding energy, a top and a reaction energy count from the surface and the molecule apart, and are negative where they lie lower. A reaction's top is its highest saddle, or what stands in for one, and its products may lie higher still. Its barrier is that top above the whole molecule's bound state, as it's given. No barrier was searched between that state and the gas or a path's start, so the desorption barrier is taken as the binding's size. A reaction's values are those of the site where its path was followed, and its product may lie lower at another. A table of the fastest reaction's rates takes each method's own fastest at each temperature. A star marks what is bound to the surface, and ·H a molecule or ligand that has taken up a hydrogen.", "rates": {"about": "Rates are by transition-state theory, from each named method's energies on r²SCAN+rVV10's structures, with a value for each temperature. The spread is the range of the methods' logarithms. rev-vdW-DF2 and optB88-vdW are close kin, so their agreement shows little. Gases are ideal, with their translation, rigid rotation, symmetry number and spin. Calculated vibrations are r²SCAN+rVV10's harmonic ones, of the whole molecule and of the surface's light atoms that it engages. A small imaginary one counts as real, and any under 50 cm⁻¹ is raised to that. Every site is taken to cover 0.2 nm², to match the calculated one, to ignore its neighbours and to trap each molecule that strikes it while it's empty. Desorption follows from that by detailed balance. “At once” marks a constant over kT/h, about 10¹³ s⁻¹, where this theory fails and no spread is given. A reaction's rate is how fast an unreacted site is converted for good, if that were its only reaction. A product can fall back until its by-product leaves, or until a further step uses it up, which is assumed to take a second. Only the time that a site spends unreacted is counted, so a rate can exceed that step's. An H atom that splits off an arriving molecule on a metal is assumed not to return. The rate includes the wait for a molecule, so it can't exceed the collisions, and methods that all reach that limit may still differ on the barrier. Tunnelling, other conformers and a weakly bound molecule's free gliding are left out, so the spread isn't the whole error. These are single steps on an ideal face, and not rates of growth.", "celsius": [150, 250, 350], "pressures_Pa": {"precursor": 10, "co-reactant": 100}}, "surfaces": {"W(110)": {"is": "bare W(110)", "work_function_eV": {"r²SCAN+rVV10": 4.99}}, "SiO₂": {"is": "amorphous SiO₂ with 4.1 OH per nm²", "note": "This is one patch of 1.5 nm² of one glass, whose sites differ from each other and from other patches'. It has strained small rings, and hollows about 5 Å deep.", "slab's_band_edges_from_the_vacuum_eV": {"r²SCAN+rVV10": {"highest_filled": -8.15, "lowest_empty": -1.93}, "HSE06-D3(BJ)": {"highest_filled": -9.09, "lowest_empty": -1.75}}}}, "precursor_on_the_clean_surfaces": {"W(110)": {"cell": "1.13 nm², 64 atoms before the gas, 3×3 k-points and 540 eV", "doubts": ["Some of these results are doubtful; see the notes after them."], "whole_molecule": {"held_by": "9 bonds between its C and the face's W, 4 bonds between its W and the face's W and 5 bonds between its O and the face's W", "shortest_distances_Å": {"its C to the face's W": 2.02, "its W to the face's W": 2.71, "its O to the face's W": 2.1}, "its_most_stretched_bond": "W–C, by 26%", "bader_charge_of_the_bound_molecule_e": -3.45, "binding_energy_eV": {"r²SCAN+rVV10": -5.54, "rev-vdW-DF2": -4.77, "optB88-vdW": -4.42, "spread": "1.12 eV (20%)"}, "vibrations": "calculated", "desorption": {"log10_prefactor_per_second_at_250_C": 19.9, "log10_rate_constant_per_second": {"r²SCAN+rVV10": [-46.7, -33.9, -25.3], "rev-vdW-DF2": [-37.5, -26.5, -19.1], "optB88-vdW": [-33.3, -23.1, -16.2], "spread": [13.4, 10.8, 9.1]}}}, "fastest_reaction_by_r²SCAN+rVV10_at_250_C": {"equation": "W(CO)₆ → W(CO)₅* + CO*", "doubts": ["Some of these results are doubtful; see the notes after them."], "sort": "scission of its W–CO bond", "lengths_at_its_top_Å": {"W–C, parting": 2.61}, "bader_charge_of_the_gas's_atoms_at_its_end_e": -3.91, "barrier_eV": {"r²SCAN+rVV10": 0.11, "rev-vdW-DF2": 0.16, "optB88-vdW": 0.18, "spread": "0.07 eV (64%)"}, "top_eV": {"r²SCAN+rVV10": -5.43, "rev-vdW-DF2": -4.61, "optB88-vdW": -4.24, "spread": "1.19 eV (22%)"}, "reaction_energy_eV": {"r²SCAN+rVV10": -6.15, "rev-vdW-DF2": -5.34, "optB88-vdW": -4.89, "spread": "1.26 eV (20%)"}, "vibrations": "calculated", "log10_prefactor_per_second_at_250_C": 12.1, "notes_on_the_results": {"doubts": ["Another proposed path, which might be lower, came to nothing in DFT.", "Its reaction energy is that of a lower form of the product, to which no way was calculated."]}}, "log10_rate_of_the_fastest_reaction_per_site_per_second": {"r²SCAN+rVV10": [4.1, 4.1, 4.0], "rev-vdW-DF2": [4.1, 4.1, 3.9], "optB88-vdW": [4.1, 4.0, 3.6], "spread": [0.0, 0.1, 0.4]}, "notes_on_the_results": {"doubts": ["The bound molecule has a bond far longer than in the gas (W–C, by 26%), so it's only loosely called whole."]}}, "SiO₂": {"cell": "1.45 nm², 101 atoms before the gas, 1×1 k-points and 540 eV", "whole_molecule": {"held_by": "2 hydrogen bonds between its O and the face's H", "shortest_distances_Å": {"its O to the face's H": 1.9}, "bader_charge_of_the_bound_molecule_e": 0.0, "binding_energy_eV": {"r²SCAN+rVV10": -0.77, "rev-vdW-DF2": -0.64, "optB88-vdW": -0.96, "HSE06-D3(BJ)": -0.91, "ωB97M-V": -0.79, "spread": "0.32 eV (42%)"}, "vibrations": "calculated", "desorption": {"log10_prefactor_per_second_at_250_C": 17.7, "log10_rate_constant_per_second": {"r²SCAN+rVV10": [9.9, 11.4, 12.4], "rev-vdW-DF2": [11.3, 12.5, "at once"], "optB88-vdW": [7.5, 9.5, 10.8], "HSE06-D3(BJ)": [8.1, 9.9, 11.2], "ωB97M-V": [9.5, 11.1, 12.1], "spread": [3.8, 3.0, null]}}}, "fastest_reaction_by_r²SCAN+rVV10_at_250_C": {"equation": "W(CO)₆ → W(CO)₅* + CO", "sort": "loss of its CO to the gas", "lengths_at_its_top_Å": {"W–C, parting": 2.97, "W–O, forming": 2.84}, "barrier_eV": {"r²SCAN+rVV10": 1.35, "rev-vdW-DF2": 1.36, "optB88-vdW": 1.29, "HSE06-D3(BJ)": 1.36, "ωB97M-V": 1.2, "spread": "0.16 eV (12%)"}, "top_eV": {"r²SCAN+rVV10": 0.58, "rev-vdW-DF2": 0.71, "optB88-vdW": 0.33, "HSE06-D3(BJ)": 0.44, "ωB97M-V": 0.41, "spread": "0.38 eV (66%)"}, "reaction_energy_with_the_by_product_in_the_gas_eV": {"r²SCAN+rVV10": 0.41, "rev-vdW-DF2": 0.54, "optB88-vdW": 0.19, "HSE06-D3(BJ)": 0.28, "ωB97M-V": 0.17, "spread": "0.37 eV (90%)"}, "desorption_barrier_of_the_by_product_eV": {"r²SCAN+rVV10": 0.11, "rev-vdW-DF2": 0.09, "optB88-vdW": 0.13, "HSE06-D3(BJ)": 0.12, "ωB97M-V": 0.11, "spread": "0.04 eV (36%)"}, "vibrations": "calculated", "log10_prefactor_per_second_at_250_C": 13.2}, "log10_rate_of_the_fastest_reaction_per_site_per_second": {"r²SCAN+rVV10": [-8.3, -6.9, -5.8], "rev-vdW-DF2": [-9.9, -8.1, -6.9], "optB88-vdW": [-5.3, -4.4, -3.8], "HSE06-D3(BJ)": [-6.7, -5.5, -4.7], "ωB97M-V": [-6.3, -5.2, -4.4], "spread": [4.6, 3.7, 3.1]}}}, "co_reactant_on_the_clean_surface": {"W(110)": {"cell": "1.13 nm², 64 atoms before the gas, 3×3 k-points and 510 eV", "doubts": ["Some of these results are doubtful; see the notes after them."], "whole_molecule": {"held_by": "2 bonds between its H and the face's W", "shortest_distances_Å": {"its H to the face's W": 1.87}, "its_most_stretched_bond": "H–H, by 21%", "bader_charge_of_the_bound_molecule_e": -0.18, "binding_energy_eV": {"r²SCAN+rVV10": -0.57, "rev-vdW-DF2": -0.42, "optB88-vdW": -0.35, "spread": "0.22 eV (39%)"}, "vibrations": "calculated", "desorption": {"log10_prefactor_per_second_at_250_C": 14.7, "log10_rate_constant_per_second": {"r²SCAN+rVV10": [8.5, 9.7, 10.5], "rev-vdW-DF2": [10.3, 11.1, 11.7], "optB88-vdW": [11.1, 11.8, 12.3], "spread": [2.6, 2.1, 1.8]}}}, "fastest_reaction_by_r²SCAN+rVV10_at_250_C": {"equation": "H₂ → H* + H*", "sort": "scission of its H–H bond", "lengths_at_its_top_Å": {"H–H, parting": 1.04}, "bader_charge_of_the_gas's_atoms_at_its_end_e": -0.98, "barrier_eV": {"r²SCAN+rVV10": 0.03, "rev-vdW-DF2": 0.04, "optB88-vdW": 0.05, "spread": "0.02 eV"}, "top_eV": {"r²SCAN+rVV10": -0.55, "rev-vdW-DF2": -0.38, "optB88-vdW": -0.3, "spread": "0.25 eV (45%)"}, "reaction_energy_eV": {"r²SCAN+rVV10": -1.77, "rev-vdW-DF2": -1.44, "optB88-vdW": -1.34, "spread": "0.43 eV (24%)"}, "vibrations": "calculated"}, "log10_rate_of_the_fastest_reaction_per_site_per_second": {"r²SCAN+rVV10": [6.3, 6.2, 6.2], "rev-vdW-DF2": [6.3, 6.2, 6.1], "optB88-vdW": [6.2, 6.2, 6.1], "spread": [0.1, 0.0, 0.1]}, "notes_on_the_results": {"doubts": ["The bound molecule has a bond far longer than in the gas (H–H, by 21%), so it's only loosely called whole."]}}}, "comparison": {"about": "These are calculated steps on ideal slabs, and no forecast of whether or where a film grows, even where the methods agree. A rule that we built on such steps called 22 of 50 published cases of selective deposition rightly (44%), where always saying “no selectivity” gets 25. What follows comes from the same states as the rates above. The precursor's uptake is how often an empty site gains it for at least a second. Where the bound molecule stays that long, every collision is assumed to count, less any that a calculated saddle before that state turns back. Otherwise it's the collisions times the chance of its likeliest reaction that leaves its central atom there. It has a range where a product can fall back or carry that atom off, or where the whole molecule, if it ignored its neighbours, would fill most sites but leaves within a second, as the further step that uses that state up takes a second or no time. Where r²SCAN+rVV10 has a by-product leave within that second, its calculated exit is the further step, and gives no range.", "log10_of_the_precursor's_uptake_on_W(110)_over_that_on_SiO₂": {"r²SCAN+rVV10": [12.5, 11.0, 9.9], "rev-vdW-DF2": [14.0, 12.2, 10.9], "optB88-vdW": [9.5, 8.5, 7.9], "spread": [4.5, 3.7, 3.0]}, "at_250_C": "By r²SCAN+rVV10, on W(110) the precursor binds by 5.5 eV and stays, and is assumed to be taken up at every collision, which is an upper limit, as any barrier on its way in is left out. On W(110) its bound state already has a bond far longer than in the gas, and so is partly reacted. On SiO₂ the precursor is taken up by reacting (W(CO)₆ → W(CO)₅* + CO), at about 10^-7 s⁻¹. Its calculated uptake is at least tenfold faster on W(110) by all 3 methods."}, "run_times": {"about": "Measured hours of all the calculations that this pair draws on, most of which other records share. A card is a GPU.", "programs": ["dft", "dft", "PET-MAD-S 1.6.0", "simple-dftd3 1.7"], "r²SCAN+rVV10": {"core_hours": 580.06}, "rev-vdW-DF2": {"core_hours": 32.15}, "optB88-vdW": {"core_hours": 20.84}, "HSE06-D3(BJ)": {"core_hours": 10.67, "card_hours": 0.01}, "ωB97M-V": {"core_hours": 20.98, "card_hours": 0.01}, "searches, and other runs": {"core_hours": 66.76, "card_hours": 0.06}}}